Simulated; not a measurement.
{"formula": "InN", "space_group": "P6_3mc", "property": "relaxed structure and ground state", "method": {"name": "vdW-DF3-opt2", "program": "VASP 6.6.1", "in_general": "The crystal is relaxed with density functional theory in VASP, a plane-wave PAW code, using vdW-DF3-opt2, a nonlocal van der Waals functional, with spin. DFT starts from a learned potential's guess (PET-MAD or PET-OMat) where that lies near the starting structure, and from the starting structure too where the guess goes far. A few collinear magnetic orders are tried wherever a moment survives, and the relaxation keeps the starting symmetry unless such an order lowers it. All this is at 0 K, for perfectly ordered crystals, without zero-point energy, spin–orbit coupling or a Hubbard U. VASP gives the energies, forces and stresses, and our own optimiser moves the atoms and the cell, with the stress corrected for the finite cutoff."}, "values": {"volume_Å3_per_atom": 15.73, "density_g_per_cm3": 6.8, "formation_energy_eV_per_atom": -0.027, "band_gap_eV": 0.0, "magnetic_order": "none"}, "structure": {"cell": {"a": 3.554, "c": 5.752}, "sites": [["In", "2b", "1/3", "2/3", 0], ["N", "2b", "1/3", "2/3", 0.3784]], "relaxed_in": "vdW-DF3-opt2", "starting_structure": "a measured one from the Crystallography Open Database", "before_relaxation": {"space_group": "P6_3mc", "cell": {"a": 3.533, "c": 5.693}, "sites": [["In", "2b", "1/3", "2/3", 0], ["N", "2b", "1/3", "2/3", 0.375]]}}, "measured": ["Measured at an unlisted temperature: a = 3.533 Å and c = 5.693 Å (Juza and Hahn, Zeitschrift für anorganische und allgemeine Chemie, 1938; COD 1010169). Cells that old were often given in kX units, and so may be 0.2% too short. The relaxed volume is 2.2% larger. In the measured cell, the relaxed fractional coordinates put every atom within 0.01 Å of its measured place."], "notes_on_the_results": {"notes": ["Relaxed InN: space group P6_3mc, 4 atoms in the primitive cell, 15.73 Å³ per atom, 6.80 g/cm³", "Neighbours: In has 4 N (3 at 2.17 and 1 at 2.18 Å) [InN₄ tetrahedron]. N has 4 In (3 at 2.17 and 1 at 2.18 Å). The shortest In–In distance is 3.53 Å.", "Formation energy: −0.027 eV per atom, from tetragonal In (space group I4/mmm) and N₂ molecules.", "Magnetism: no moments survive from a start with parallel spins.", "Band gap (vdW-DF3-opt2): none, or under 0.05 eV, as the valence and conduction bands touch or nearly do. The density of states at the Fermi level, averaged over about 0.1 eV, is under 0.02 per eV per atom."]}, "run_times": {"this_calculation": ["VASP, vdW-DF3-opt2 single point (4 atoms, 100 k-points, spin-polarised, light settings): 31 s on 16 vCPUs (AMD EPYC).", "The learned potential PET-OMat, finite-difference Hessian to precondition DFT's relaxation, 2 runs (4 atoms): 8 to 9 s each on 4 vCPUs (AMD EPYC).", "VASP, vdW-DF3-opt2 relaxation, 2 runs (4 atoms, 3 steps): 71 s (486 k-points) and 2.3 min (2,250 k-points) on 16 vCPUs.", "VASP, vdW-DF3-opt2 single point with band energies (4 atoms, 847 k-points, bands at 620 k-points): 67 s on 16 vCPUs (AMD EPYC).", "Together these used 83 vCPU-minutes."]}}